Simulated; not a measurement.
{"formula": "CaHf15O31", "space_group": "P1", "property": "orbital make-up of the electronic states", "method": {"name": "r²SCAN, with Löwdin's projections of the states", "program": "our DFT code", "known_error": "In our tests on 61 crystals, our DFT code and VASP agreed within 0.05 eV on a centre and 1 point on a share nine times in ten, but another choice of orbitals often changes a share by 10 to 60% of itself, and typically moves a centre by 0.1 eV, or by 0.3 for an early metal's d and 0.7 for a metal's p."}, "notes": ["Our DFT code projects the states on free atoms' orbitals, made orthogonal by Löwdin's method, and our own script averages over energy, so counts and shares are approximate.", "A shell's centre is the mean energy of the middle 80% of its filled states, over all its element's atoms, and its marks are the means around their 10% and 90% points. Its count includes its share of the bonds, so a formally empty shell has one too.", "What a shell has below the lowest energy that is counted, as in the 2s bands of N, O and F, is left out, so its count can be short.", "Energies are from the valence-band top, and states are counted down to −12 eV. A shell may have gaps between its marks, so its centre is a mean and needn't be a level. Weight in a distant band can pull a mark far out, and the centre too.", "The shares of the highest filled and the lowest empty state are means over any states that are degenerate with them. Those within 0.3 eV can differ, since a flatter band nearby can outweigh that state.", "The rest of the states lies in shells that aren't named, such as most elements' outer s, or in no orbital, as between the atoms. Most metals' empty p shells aren't projected on, so their neighbours' counts and shares take in part of that weight.", "The empty d shell of Ca is projected on for the shares, and not for the counts.", "The d shell of Ca is wide enough to take in part of the neighbours' states, so its weight in the filled states can be too high.", "These states are calculated without spin–orbit coupling, which would split Hf 5d.", "The remaining notes are on the crystal's structure and ground state.", "The gap in r²SCAN is typically 20 to 30% too narrow, by our tests."], "structure": {"cell": {"a": 6.789, "b": 7.964, "c": 10.355, "alpha": 90.17, "beta": 90.24, "gamma": 91.91}, "sites": [["Ca", "1a", 0.0007, 0.0006, -0.0011], ["Hf", "1a", 0.0015, 0.994, 0.5098], ["Hf", "1a", 0.0159, 0.4257, 0.4692], ["Hf", "1a", 0.016, 0.4291, 0.9718], ["Hf", "1a", 0.2483, 0.7467, 0.722], ["Hf", "1a", 0.2599, 0.177, 0.2573], ["Hf", "1a", 0.2674, 0.1773, 0.7628], ["Hf", "1a", 0.272, 0.7413, 0.2272], ["Hf", "1a", 0.4928, 0.4904, 0.5175], ["Hf", "1a", 0.4991, 0.4957, 0.0082], ["Hf", "1a", 0.516, 0.9252, 0.9693], ["Hf", "1a", 0.5177, 0.9329, 0.4718], ["Hf", "1a", 0.7473, 0.2381, 0.2167], ["Hf", "1a", 0.7479, 0.6579, 0.2715], ["Hf", "1a", 0.7541, 0.2456, 0.7205], ["Hf", "1a", 0.7656, 0.676, 0.7618], ["O", "1a", 0.0388, 0.6152, 0.3163], ["O", "1a", 0.0427, 0.2432, 0.1238], ["O", "1a", 0.0487, 0.2261, 0.6123], ["O", "1a", 0.0488, 0.6014, 0.8238], ["O", "1a", 0.2083, 0.5868, 0.0754], ["O", "1a", 0.2128, 0.5708, 0.5735], ["O", "1a", 0.2175, 0.9418, 0.3673], ["O", "1a", 0.2425, 0.9484, 0.8583], ["O", "1a", 0.2818, 0.9578, 0.1218], ["O", "1a", 0.2946, 0.9771, 0.6079], ["O", "1a", 0.2939, 0.3591, 0.3992], ["O", "1a", 0.2993, 0.3513, 0.9089], ["O", "1a", 0.4595, 0.6873, 0.8637], ["O", "1a", 0.4639, 0.3207, 0.1539], ["O", "1a", 0.4652, 0.3184, 0.6559], ["O", "1a", 0.4735, 0.6931, 0.3684], ["O", "1a", 0.5424, 0.7232, 0.6202], ["O", "1a", 0.5425, 0.1088, 0.3335], ["O", "1a", 0.548, 0.7201, 0.1263], ["O", "1a", 0.5599, 0.1096, 0.8336], ["O", "1a", 0.7038, 0.0523, 0.0938], ["O", "1a", 0.7168, 0.4446, 0.3732], ["O", "1a", 0.7183, 0.0673, 0.5785], ["O", "1a", 0.7211, 0.4471, 0.8709], ["O", "1a", 0.7793, 0.8336, 0.9088], ["O", "1a", 0.7904, 0.4794, 0.1141], ["O", "1a", 0.7936, 0.4717, 0.6111], ["O", "1a", 0.7991, 0.8572, 0.3925], ["O", "1a", 0.964, 0.8217, 0.6536], ["O", "1a", 0.9681, 0.1949, 0.3622], ["O", "1a", 0.9791, 0.2108, 0.852]], "relaxed_in": "r²SCAN", "starting_structure": "a calculated one from the Open Quantum Materials Database"}, "values": {"filled_shells": {"Hf 5d": {"electrons_per_atom": 1.7, "centre_eV": -3.35, "lower_mark_eV": -4.8, "upper_mark_eV": -1.3}, "O 2p": {"electrons_per_atom": 5.0, "centre_eV": -2.35, "lower_mark_eV": -4.5, "upper_mark_eV": -0.6}}, "shares_within_0.3_eV_of_the_valence_band_top_percent": {"O 2p": 95, "Hf 5d": 2, "the rest": 2}, "shares_within_0.3_eV_of_the_conduction_band_bottom_percent": {"Hf 5d": 56, "O 2p": 13, "Ca 3d": 6, "the rest": 26}, "shares_of_the_highest_filled_state_percent": {"O 2p": 97, "Hf 5d": 1, "the rest": 1}, "shares_of_the_lowest_empty_state_percent": {"Hf 5d": 53, "O 2p": 10, "Ca 3d": 5, "the rest": 31}}, "ground_state": {"method": "r²SCAN", "program": "our DFT code", "energy_above_hull_meV_per_atom": 48, "magnetic_order": "none"}, "run_times": {"this_property": ["Our DFT code, r²SCAN single point with density of states, 2 runs (47 atoms, 48 k-points, 336-point k-mesh for the density of states): 19 to 21 min each on 16 vCPUs (AMD EPYC).", "Of these, the runs added for the analysis of the shells (methods run: r²SCAN) used 5.1 vCPU-hours.", "Of these, the runs added for the analysis of the band edges (methods run: r²SCAN) used 5.5 vCPU-hours.", "A calculation may also rest on runs that weren't added for it."]}}